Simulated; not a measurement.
{"formula": "Mn4N", "space_group": "Pm-3m", "property": "optical response and colour of a metal", "method": {"name": "r²SCAN", "program": "dft", "known_error": "In our tests on 21 metals, its reflectance near 633 nm missed the measured one by 4 percentage points in the median, but by 19 to 28 in copper, TiN and AuAl₂, and in an earlier test by 38 in VN."}, "notes": ["The spectrum is that of independent particles, without local fields or spin–orbit coupling. The free electrons' damping isn't calculated, but taken as 0.1 eV. The transitions between bands are smeared by 0.1 eV, and their lifetimes, which would smooth peaks and dips, are left out.", "A reflectance is a flat surface's at normal incidence, and the colour is that of its mirror reflection in daylight. They and ε are means over polarisations. The film is free-standing and has that mean ε, and the sunlight is AM1.5G. The sphere is far smaller than the wavelength, and a value for a range is a mean over photon energy. The dip is the lowest clear local minimum from 390 to 750 nm, and its place is only rough.", "These are the figures of the magnetic order that is given, and can change much with that order. The plasma energy and colour can be far off if the moments are false.", "The lowest plasmon is taken as the first energy at which ε₁ rises through zero with an ε₂ under 2, or under 5 if that zero is sharp. The strongest peak of energy loss can lie far higher. Over 8 eV ε₁ often grazes zero, so the plasmon can be many eV wide, and another zero could have counted. Its energy hasn't been tested against measurement.", "The remaining notes are on the crystal's structure and ground state.", "r²SCAN can give a metal moments that are too large, or that the real one lacks, and can choose the wrong order.", "r²SCAN's large moments on Mn made several metals' volumes over 5% too large in our tests."], "caution": "The crystal's structure or ground state is in some doubt; see the notes after the results.", "structure": {"cell": {"a": 3.973}, "sites": [["Mn", "1a", 0, 0, 0], ["Mn", "3c", 0, 0.5, 0.5], ["N", "1b", 0.5, 0.5, 0.5]], "relaxed_in": "r²SCAN", "starting_structure": "a calculated one from the Materials Project"}, "values": {"unscreened_plasma_energy_of_free_electrons_eV": 3.26, "lowest_plasmon_eV": 12.9, "interband_onset_eV": null, "reflectance_percent": {"450 nm": 42, "550 nm": 48, "633 nm": 46, "650 nm": 46}, "permittivity_at_633_nm": {"ε1": 7.8, "ε2": 17}, "dip_in_reflectance": {"wavelength_nm": 450, "reflectance_percent": 42}, "interband_ε2": {"0.5 eV": 11, "0.75 eV": 13, "1 eV": 16, "1.25 eV": 18, "1.5 eV": 17, "2 eV": 17, "3 eV": 14, "5 eV": 8.0}, "colour_CIELAB": {"L*": 74, "a*": -3, "b*": 5, "C*": 6}, "sunlight_absorbed_by_an_opaque_piece_percent": 53, "daylight_through_a_10_nm_film_percent": 26, "absorption_of_a_small_sphere_in_water_um2_per_um3": {"400 to 700 nm": 14, "700 to 1350 nm": 5.2}, "mean_interband_ε2_from_800_to_2500_nm": 15}, "ground_state": {"method": "r²SCAN", "program": "dft", "energy_above_hull_meV_per_atom": 0, "magnetic_order": "ferrimagnetic"}, "notes_on_the_results": {"notes": ["The mean ε₁ first rises through zero at 0.65 eV, but with an ε₂ of 13 that is too damped to count as a plasmon. The lowest zero that is sharp, or has little loss, is the plasmon at 12.90 eV.", "Up to 8 eV, the mean ε₂ of the transitions between bands has local peaks of 19 at 1.4 eV, 16 at 3.2 eV and 9.4 at 6.0 eV. It is already over 1 at 0.3 eV, the lowest energy that is looked at, so no onset is given. A clear window, in which it stays under 1 just above the plasmon, is looked for only where the plasmon lies under 5 eV.", "Between 0.5 and 5 eV, a small sphere of it in water absorbs with its most prominent peak at 4.28 eV, where its cross-section for each volume is 50 μm² per μm³ and ε is 0.48 + 7.0i. The sphere's plasmon needs ε₁ near −3.5 and a small ε₂.", "The remaining notes are on the crystal's structure and ground state.", "Learned potentials relaxed some other structures of this formula and put them higher, and DFT didn't calculate them, so one may still be lower."]}, "run_times": {"this_property": ["r²SCAN single point with independent-particle optics (5 atoms, 2,048 k-points, 41 empty bands, spin-polarised): 7.1 min on 4 vCPUs (Intel Xeon)."]}}